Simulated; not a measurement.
{"series": "Core levels after adsorption of NHx on bare Ru(0001)", "what_changes": "the number of H", "about": "These values are gathered from the members' own records, and the series may have further members that aren't given here. A pair of members is compared in the methods that have both. The methods disagree on it if two put it in opposite orders, each by more than any stated margin, and it's otherwise too close to tell if one is within that margin. Signs are counted likewise. A percentage is null where the mean size is within the margin. Agreement between methods doesn't show that they're right.", "quantities": [{"quantity": "N 1s binding energy from the Fermi level, in eV", "methods_and_checks": ["Plane-wave PAW DFT in VASP 6.6.1, as the difference of total energies with and without a core hole, corrected on a surface for the hole's periodic images. Each functional takes the same structure, which r²SCAN+rVV10 in our DFT code relaxed, mostly from a learned potential's proposal. Each element's binding energies are tied to one measured line, so the functionals' agreement on their size shows little, and it's their changes between members that test them. The runs have a frozen core, and on our test molecules r²SCAN's 2p shifts of Al, Si, P and S were on average 6 to 7% larger than all-electron PySCF's, by up to 0.6 eV, and some metals' were off by as large a share or more. A small shift whose initial- and final-state parts nearly cancel can be off by a larger one. A member with unlike atoms of an element gives the sort that its note names. Unless the quantity names an element, that atom can be of another element from one member to the next, as the one that binds comes first. Outside metals each face has its own zero, its vacuum level, so a change of binding energy between faces includes that of their potentials, and spectra wouldn't show it as it stands. Members can differ in their site and coverage, and their own records have the known errors."], "members": [{"member": "N", "note": "1s of N, bonded to 3 Ru of the surface", "r²SCAN": 396.99, "RPBE": 397.09, "PBEsol": 397.3}, {"member": "NH", "note": "1s of N in NH, bonded to H, and to 3 Ru of the surface", "r²SCAN": 397.62, "RPBE": 397.72, "PBEsol": 397.88}, {"member": "NH2", "note": "1s of N in NH2, bonded to 2 H, and to 2 Ru of the surface", "r²SCAN": 397.99, "RPBE": 398.06, "PBEsol": 398.13}, {"member": "NH3", "note": "1s of N in NH3, bonded to 3 H, and to Ru of the surface", "r²SCAN": 399.93, "RPBE": 399.91, "PBEsol": 399.86}], "agreement": {"margin": 0.1, "all methods": {"on_each_member's_sign": {"agree": 4, "disagree": 0}, "on_each_pair's_order": {"agree": 6, "disagree": 0}}, "RPBE against r²SCAN": {"on_each_member's_sign": {"agree": 4, "disagree": 0}, "on_each_pair's_order": {"agree": 6, "disagree": 0}, "mean_difference": 0.0625, "mean_absolute_difference_as_percent_of_the_mean_size": 0.0, "mean_absolute_difference_in_changes_between_members_as_percent_of_their_mean_size": 4.2}, "PBEsol against r²SCAN": {"on_each_member's_sign": {"agree": 4, "disagree": 0}, "on_each_pair's_order": {"agree": 6, "disagree": 0}, "mean_difference": 0.16, "mean_absolute_difference_as_percent_of_the_mean_size": 0.0, "mean_absolute_difference_in_changes_between_members_as_percent_of_their_mean_size": 13.7}}}, {"quantity": "shift from the substrate's own line, of a surface atom that the species has changed, in eV", "methods_and_checks": ["Plane-wave PAW DFT in VASP 6.6.1, as the difference of total energies with and without a core hole, corrected on a surface for the hole's periodic images. Each functional takes the same structure, which r²SCAN+rVV10 in our DFT code relaxed, mostly from a learned potential's proposal. Each element's binding energies are tied to one measured line, so the functionals' agreement on their size shows little, and it's their changes between members that test them. The runs have a frozen core, and on our test molecules r²SCAN's 2p shifts of Al, Si, P and S were on average 6 to 7% larger than all-electron PySCF's, by up to 0.6 eV, and some metals' were off by as large a share or more. A small shift whose initial- and final-state parts nearly cancel can be off by a larger one. A member with unlike atoms of an element gives the sort that its note names. Unless the quantity names an element, that atom can be of another element from one member to the next, as the one that binds comes first. Outside metals each face has its own zero, its vacuum level, so a change of binding energy between faces includes that of their potentials, and spectra wouldn't show it as it stands. Members can differ in their site and coverage, and their own records have the known errors."], "members": [{"member": "N", "note": "3d5/2 of surface Ru bonded to 9 Ru, and to N of the species", "r²SCAN": -0.02, "RPBE": -0.04, "PBEsol": -0.03}, {"member": "NH", "note": "3d5/2 of surface Ru bonded to 9 Ru, and to N of the species", "r²SCAN": -0.09, "RPBE": -0.1, "PBEsol": -0.09}, {"member": "NH2", "note": "3d5/2 of surface Ru bonded to 9 Ru, and to N of the species", "r²SCAN": -0.17, "RPBE": -0.16, "PBEsol": -0.15}, {"member": "NH3", "note": "3d5/2 of surface Ru bonded to 9 Ru, and to N of the species", "r²SCAN": -0.15, "RPBE": -0.15, "PBEsol": -0.13}], "agreement": {"margin": 0.1, "all methods": {"on_each_member's_sign": {"agree": 2, "disagree": 0, "too_close_to_tell": 2}, "on_each_pair's_order": {"agree": 1, "disagree": 0, "too_close_to_tell": 5}}, "RPBE against r²SCAN": {"on_each_member's_sign": {"agree": 2, "disagree": 0, "too_close_to_tell": 2}, "on_each_pair's_order": {"agree": 2, "disagree": 0, "too_close_to_tell": 4}, "mean_difference": -0.005, "mean_absolute_difference_as_percent_of_the_mean_size": 9.3, "mean_absolute_difference_in_changes_between_members_as_percent_of_their_mean_size": null}, "PBEsol against r²SCAN": {"on_each_member's_sign": {"agree": 2, "disagree": 0, "too_close_to_tell": 2}, "on_each_pair's_order": {"agree": 1, "disagree": 0, "too_close_to_tell": 5}, "mean_difference": 0.0075, "mean_absolute_difference_as_percent_of_the_mean_size": 11.6, "mean_absolute_difference_in_changes_between_members_as_percent_of_their_mean_size": null}}}]}